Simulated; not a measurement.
{"formula": "Bi3InO6", "space_group": "R-3", "property": "point defect", "of": {"defect": "interstitial O"}, "method": {"name": "r²SCAN supercell at one k-point, searched from several starting structures in PBEsol, corrected for its size, and set against HSE06's band edges", "program": "VASP 6.6.1, with our DFT code for the band edges and the permittivity, and pydefect 0.10.1 for the correction", "known_error": "This sort of defect wasn't checked systematically, but donors' levels deeper than 0.1 eV were 0.4 eV from measured ones on average, and anion vacancies' 0.6 eV; formation energies were 0.5 eV off for Schottky and Frenkel pairs, nearly all in halides, and a like calculation of neutral oxygen vacancies was 0.8 eV off."}, "notes": ["Charges from 0 to −2 were calculated, in a supercell of 60 atoms whose images lie 10.3 Å apart. There, at one mean-value k-point, away from Γ, VASP relaxed nine defect structures with PBEsol, and then, with r²SCAN, the best at each charge that the defect held. A relaxation stops, often at its first step in the second functional, once it is predicted to gain under 4 meV more in the first or 8 meV in the second, and that gain is counted. One that runs out of steps may have up to 50 meV left. The size correction (after Kumagai and Oba) uses a static permittivity of 15 to 28 by axis.", "Only its likeliest places were calculated, so a lower one may have been missed. Only the nearest neighbours are listed, so longer bonds may be left out. In such a compound of Bi, HSE06's gap may be too wide as well as too narrow, and the levels' depths err with it. The edges' error also passes into the formation energies of charged states, and of those with a shallow or localised carrier.", "The remaining notes are on the crystal's structure and ground state.", "With spin–orbit coupling a gap in r²SCAN is usually too narrow, so it needn't be nearer the real one than the gap without."], "caution": "Some of these results are doubtful; see the notes after them.", "values": {"host_band_gap_eV": 3.38, "stable_charges": [0, -2], "further_charges_may_be_stable": true, "transition_levels": [{"charges": "0/-2", "above_valence_band_eV": 1.04, "below_conduction_band_eV": 2.34}], "formation_energy_with_fermi_level_at_valence_band_top_eV": {"0": 1.74, "-2": 3.83}, "formation_energy_with_fermi_level_in_mid_gap_eV": 0.44, "growth_for_these_energies": {"favours_the_defect": "most", "chemical_potentials_from_elements_at_0_K_eV": {"O": -1.1}, "in_equilibrium_with": ["the phases into which the crystal would decompose, in its place", "O₂ gas at 1000 K and 1 bar"]}, "opposite_growth": {"chemical_potentials_from_elements_at_0_K_eV": {"O": -2.14}, "in_equilibrium_with": ["the phases into which the crystal would decompose, in its place", "elemental Bi", "solid Bi₂O₃ from the Materials Project"], "adds_to_formation_energy_eV": 1.04}}, "structure": {"cell": {"a": 10.327, "c": 10.749}, "sites": [["Bi", "18f", 0.05, 0.2571, 0.2031], ["In", "3a", 0, 0, 0], ["In", "3b", 0, 0, 0.5], ["O", "18f", 0.0202, 0.1725, 0.8715], ["O", "18f", 0.0562, 0.2017, 0.3936]], "relaxed_in": "r²SCAN", "starting_structure": "a calculated one from the Alexandria database"}, "ground_state": {"method": "r²SCAN", "program": "our DFT code", "energy_above_hull_meV_per_atom": 59, "magnetic_order": "none"}, "notes_on_the_results": {"notes": ["Aligned by the mean electrostatic potential, HSE06's valence-band top lies 0.45 eV below r²SCAN's, and its conduction-band bottom 0.21 eV above r²SCAN's, whose gap is 2.72 eV with the supercell's settings. These values leave out spin–orbit coupling, which narrows the ground state's gap by 0.23 eV. Unless it is said below, a deep level stays put while those edges move, so its depth changes by that edge's shift.", "The level (0/−2) is where those two charges cross, but the charge −1 may be stable between them, since the search for a trapped hole found only one that has at most a quarter of its orbital on any one atom, and whose depth this method can't give. Such a carrier can still be a small polaron that one atom shares with its neighbours. By r²SCAN or r²SCAN+rVV10, with the self-interaction taken out, most that we examined had over two thirds of their orbital on seven atoms. The charge of 0 may not be stable at all, since the state at a charge of −1 may lie lower.", "At a charge of −2, it has 3 Bi at 2.20 to 2.40 Å and 2 O at 2.59 to 2.68 Å. At a charge of 0, it has 1 O at 1.52 Å.", "These energies put the crystal 59 meV per atom above its competing phases of other formulas, so it is taken as level with them, which narrows the chemical potentials' range or fixes them. From its element at 0 K, whatever else that would form, it costs 1.10 eV less.", "No run was made at a positive charge, since the search stops where PBEsol shows no level of the defect's own for more holes, so such a state isn't ruled out.", "These further numbers aren't settled. A state at a charge of −1 isn't counted, since a carrier might trap itself more deeply. If it is counted, then by r²SCAN's own states, at 0, −1 and −2, the metastable (−1/−2) lies 0.46 eV above the valence-band top. A carrier in a wide orbital is counted from its band edge there, and moves with it from r²SCAN to HSE06. The energy of a hole in a wide orbital depends on the cell. At its one k-point, the perfect crystal's highest filled level lies 0.02 eV below the valence-band top. At a charge of −1 the search for a trapped hole found one that is bound by 0.82 eV, but only 21% of it lies on its leading atom. The distortion that traps the hole costs 0.71 eV, so that its light would peak at 1.86 eV.", "O₂ is taken as no richer than at 1000 K and 1 bar, and all else is at 0 K. With the Fermi level less than 1.47 eV below the conduction-band bottom its energy is below zero, so it would form until it had pushed the Fermi level back. No growth is in equilibrium with so unstable a crystal. Its own atoms' chemical potentials are on average 0.06 eV higher than those that are used, and one element's may be many times that, which would shift the formation energies, but not the levels.", "The remaining notes are on the crystal's structure and ground state.", "Without spin–orbit coupling, a wide gap in r²SCAN of an oxide of Bi is typically within about 10% of the measured edge of absorption."]}, "run_times": {"this_property": ["Our DFT code, r²SCAN single point (20 atoms, 54 k-points): 14 s on 4 vCPUs (Intel Xeon Platinum 8488C).", "Our DFT code, HSE06 single point with band energies (20 atoms, 54 k-points, bands at 3 k-points): 2.9 min on 16 vCPUs (AMD EPYC).", "Our DFT code, r²SCAN single point with band energies (20 atoms, 81 k-points, bands at 4 k-points): 11 s on 4 vCPUs (Intel Xeon 6975P-C).", "Our DFT code, r²SCAN DFPT Γ-point phonons, permittivity and Born charges with their ground state (20 atoms, 54 k-points, further k-points of its own for the field's response): 74 s on 16 vCPUs (AMD EPYC).", "pydefect, finite-size charge corrections, 15 runs: 2 to 5 s each on 4 vCPUs (Intel Xeon), summing to 45 s.", "Its runs, timed or not, include those on the perfect crystal, and any on an element, but not those behind its hull of competing phases."]}}